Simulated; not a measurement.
{"formula": "K3Bi2ScTe6", "space_group": "C2/m", "property": "band gap", "method": {"name": "HSE06, without phonons or spin–orbit coupling, but for the values that name the coupling", "program": "dft", "known_error": "In our tests on 56 compounds of Tl, Pb or Bi, HSE06 without spin–orbit coupling missed the measured gap by 0.5 eV on average, and was usually too wide."}, "notes": ["The change that spin–orbit coupling makes to the gap is from HSE06 made self-consistent with it.", "In our tests on 16 gaps under 4 eV, HSE06 with the coupling was 0.2 eV narrower than measured on average, and it can be 1 eV narrower in an ionic crystal.", "Coordinates of k are in the reciprocal axes of the conventional cell."], "structure": {"cell": {"a": 7.733, "b": 13.391, "c": 8.5, "beta": 107.66}, "sites": [["K", "2a", 0, 0, 0], ["K", "4g", 0, 0.3263, 0], ["Bi", "4h", 0, 0.1656, 0.5], ["Sc", "2d", 0, 0.5, 0.5], ["Te", "4i", 0.2536, 0, 0.7108], ["Te", "8j", 0.2276, 0.3414, 0.7079]], "relaxed_in": "r²SCAN+rVV10", "starting_structure": "a calculated one from the Alexandria database"}, "values": {"band_gap_eV": 2.12, "gap_type": "indirect", "valence_top_at": "zone-boundary point k = (0, 1, 0)", "conduction_bottom_at": "zone-boundary point k = (0, 0, 0.5)", "least_direct_gap_eV": 2.31, "least_direct_gap_at": "zone-boundary point k = (0, 0, 0.5)", "band_gap_with_spin_orbit_eV": 1.37, "least_direct_gap_with_spin_orbit_eV": 1.59}, "ground_state": {"method": "r²SCAN+rVV10", "program": "dft", "energy_above_hull_meV_per_atom": 3, "band_gap_eV": 1.91, "band_gap_with_spin_orbit_eV": 1.2, "magnetic_order": "none"}, "run_times": {"this_property": ["HSE06 single point with band energies, 2 runs (12 atoms): 17 s (12 k-points, bands at 1 k-point) and 54 s (3×3×3 k-mesh, bands at 8 k-points) on 16 vCPUs (Intel Xeon).", "HSE06+SOC single point with band energies (12 atoms, 12 k-points, bands at 1 k-point): 63 s on 32 vCPUs (Intel Xeon).", "Together these used 53 vCPU-minutes."]}}